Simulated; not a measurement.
{"title": "A matched pair for the selective deposition of HfO₂: Hf(NMe₂)₄, with aniline as the inhibitor, on W(110) and on bare Al₂O₃", "precursor": "Hf(NMe₂)₄ [tetrakis(dimethylamido)hafnium]", "inhibitor": "aniline", "co-reactant": "H₂O [water]", "series": ["Selective deposition: Hf(NMe₂)₄ [tetrakis(dimethylamido)hafnium], after aniline, on two surfaces. The first is bare W(110), and the second is each member in turn"], "method": "Plane-wave PAW DFT, on periodic slabs. Learned potentials quenched any glass and proposed the poses and paths, and r²SCAN+rVV10 refined the lowest, so it gives the structures, bond lengths and charges. The other functionals' energies are single points on those structures, with hybrids only where the slab has a gap. A lower pose or path may exist, and only a few sorts of first reaction were searched. On a layer those were up to three sorts at what is left of the surface, and one attack on the inhibitor.", "known_errors": "Such calculations failed our test of whether they predict a measured selectivity. A kinetic rule, which we fixed beforehand, turned their energies into a call of growth on one surface, on the other, or with no selectivity. It was right for 22 of 50 published cases (44%), where always saying “no selectivity” is right for 25. Of the 25 selective cases it got 6 and had 3 backwards, and it called 9 of the other 25 selective. Where all the functionals agreed it was right for 19 of 38. On 24 further cases it got 11, as does that same guess. This tests the slabs, the energies and that rule together, and says nothing of any one energy's accuracy. The simpler comparisons of rates that are given here weren't tested themselves, and neither they nor the methods' agreement should be read as a forecast of whether or where a film grows. Each surface is one small, ideal patch, which is taken to stay as it is. A rate is that of the most reactive site that was found, however scarce, so a face with few such sites can seem as reactive as one with many. Steps, grain boundaries, dirt, later reactions, the precursor's decomposition in the gas and the growth of nuclei are left out, so a ratio of first steps' rates isn't a film's selectivity. This method's transition states missed our check against measurements: r²SCAN+rVV10 put 18 of 19, mostly of small molecules on silicon and metals, lower against the gas than experiments do, and was off by 0.38 eV on average (76% of their mean size, or 3.7 decades in a rate at 250 °C), and rev-vdW-DF2 by 0.30 eV (59%). A second check judged r²SCAN+rVV10's mean errors by pass marks that we fixed beforehand. Its measurements are mostly of small molecules, and its desorptions mostly of weakly bound ones, near 200 K. The 55 free-energy barriers to desorption from metals were 22% off, mostly too high, which passes, but is no better than guessing one value for all (rev-vdW-DF2 was 30% off, mostly too low, and misses). Without Au and Ag r²SCAN+rVV10's error is 32%, which would miss. The 31 on bare oxides and graphite were 18% off, which passes (rev-vdW-DF2 was 29% off, and misses). The 20 prefactors of desorption were 1.5 decades off, mostly too high, which only just passes, but is no better than guessing one value for all. The 16 free-energy barriers to a first reaction on metals were 26% off, mostly too low, which misses (rev-vdW-DF2 was 26% off, mostly too low, and misses). The 14 free-energy barriers to a layer's decomposition on metals were 51% off, mostly too high, which misses, and is no better than guessing one value for all (rev-vdW-DF2 was 50% off, and misses). The worst was four times too high, in a perfect layer that left its fragments no free site, and 3 more layers gave no value. The 10 chances that a precursor reacts at a collision were 4.2 decades off, too high in 8, which misses, and is no better than guessing one value for all (rev-vdW-DF2 was 4.0 decades off, too high in 8, and misses). About half of those references are our estimates from the dose that saturates a face, whereas the calculation is for its best site. The 12 chances that H₂ or CH₄ reacts at a collision with a metal were 1.6 decades off, too high in 12, which passes (rev-vdW-DF2 was 1.0 decades off, too high in 10, and passes). The 43 full layers' densities were 27% off, which misses. On metals the outcome was right for 42 of 43 molecules that react on heating, and 18 of 27 that leave whole, which misses. Another 5 of its slowest cases hadn't ended. No rate was checked for a precursor of Mo, Ru or Hf, on a native oxide, or for any precursor on a layer. ", "definitions": "Energies are electronic ones, in eV, with no zero-point term. A binding energy, a top and a reaction energy count from the surface and the molecule apart, and are negative where they lie lower. A reaction's top is its highest saddle, or what stands in for one, and its products may lie higher still. Its barrier is that top above the whole molecule's bound state, as it's given. No barrier was searched between that state and the gas or a path's start, so the desorption barrier is taken as the binding's size. A reaction's values are those of the site where its path was followed, and its product may lie lower at another. A table of the fastest reaction's rates takes each method's own fastest at each temperature. But on a layer each reaction's way in from the gas was followed too, and gives the top where it's the harder step. A layer's loss counts from the intact layer, with any co-reactant apart. It's that of one of the better-held molecules, so a weaker one may go sooner, and the last ones later. A method that has no value for it is given r²SCAN+rVV10's in the fates. Those and the uptakes are a freshly dosed layer's, before any co-reactant. A star marks what is bound to the surface, and ·H a molecule or ligand that has taken up a hydrogen.", "rates": {"about": "Rates are by transition-state theory, from each named method's energies on r²SCAN+rVV10's structures, with a value for each temperature. The spread is the range of the methods' logarithms. rev-vdW-DF2 and optB88-vdW are close kin, so their agreement shows little. Gases are ideal, with their translation, rigid rotation, symmetry number and spin. Calculated vibrations are r²SCAN+rVV10's harmonic ones, of the whole molecule and of the surface's light atoms that it engages. A small imaginary one counts as real, and any under 50 cm⁻¹ is raised to that. Estimated vibrations come from a rule of ours, which turns a gas's rigid motions into soft vibrations and is fitted to calculated ones, so their prefactors are only typical ones. On 919 calculated states, most of them outside that fit, it misses the free energy's thermal part by 12% on average (about 13-fold in a rate at 280 °C), and by far more with bulky ligands, so it's shifted to match a like calculated state where there is one. For a bulky precursor that is bonded or reacting on an insulator's layer, that shift instead comes from fits of ours to how tightly its structure is held, made on about 4,000 calculated states. With each face left out in turn, they miss those states' thermal part by 5% on average (about threefold in a rate at 250 °C). They're less sure in the most crowded states, and at a top that is no saddle. On a conductor's layer the same fits are used, and are less sure, since they were made on insulators. They're corrected there by half of their mean miss on the clean face, for that precursor or else for others. Every site is taken to cover 0.2 nm², to match the calculated one, to ignore its neighbours and to trap each molecule that strikes it while it's empty. Desorption follows from that by detailed balance. “At once” marks a constant over kT/h, about 10¹³ s⁻¹, where this theory fails and no spread is given. A reaction's rate is how fast an unreacted site is converted for good, if that were its only reaction. A product can fall back until its by-product leaves, or until a further step uses it up, which is assumed to take a second. Only the time that a site spends unreacted is counted, so a rate can exceed that step's. A layer's group that leaves as a molecule counts as lost only once it's in the gas. An H atom that splits off an arriving molecule on a metal is assumed not to return. The rate includes the wait for a molecule, so it can't exceed the collisions, and methods that all reach that limit may still differ on the barrier. Tunnelling, other conformers and a weakly bound molecule's free gliding are left out, so the spread isn't the whole error. These are single steps on an ideal face, and not rates of growth.", "celsius": [150, 250, 350], "pressures_Pa": {"precursor": 10, "inhibitor": 100, "co-reactant": 100}}, "surfaces": {"W(110)": {"is": "bare W(110)", "work_function_eV": {"r²SCAN+rVV10": 4.99}}, "bare Al₂O₃": {"is": "bare amorphous Al₂O₃", "note": "This is one patch of 1.1 nm² of one glass, whose sites differ from each other and from other patches'.", "slab's_band_edges_from_the_vacuum_eV": {"r²SCAN+rVV10": {"highest_filled": -7.2, "lowest_empty": -2.87}, "HSE06-D3(BJ)": {"highest_filled": -8.03, "lowest_empty": -2.64}}}}, "precursor_on_the_clean_surfaces": {"W(110)": {"cell": "1.13 nm², 64 atoms before the gas, 3×3 k-points and 510 eV", "whole_molecule": {"held_by": "3 bonds between its Hf and the face's W and 3 bonds between its N and the face's W", "shortest_distances_Å": {"its Hf to the face's W": 2.97, "its N to the face's W": 2.3}, "its_most_stretched_bond": "Hf–N, by 7%", "bader_charge_of_the_bound_molecule_e": -0.37, "binding_energy_eV": {"r²SCAN+rVV10": -4.02, "rev-vdW-DF2": -3.41, "optB88-vdW": -3.36, "spread": "0.66 eV (16%)"}, "vibrations": "calculated", "desorption": {"log10_prefactor_per_second_at_250_C": 23.8, "log10_rate_constant_per_second": {"r²SCAN+rVV10": [-23.7, -14.6, -8.5], "rev-vdW-DF2": [-16.6, -8.8, -3.6], "optB88-vdW": [-15.9, -8.3, -3.2], "spread": [7.8, 6.3, 5.3]}}}, "fastest_reaction_by_r²SCAN+rVV10_at_250_C": {"equation": "Hf(NMe₂)₄ → C₈H₂₃HfN₄* + H*, by C–H scission", "sort": "scission of one of its C–H bonds", "lengths_at_its_top_Å": {"C–H, parting": 1.48}, "bader_charge_of_the_gas's_atoms_at_its_end_e": -1.24, "reaction_energy_eV": {"r²SCAN+rVV10": -4.89, "rev-vdW-DF2": -4.13, "optB88-vdW": -3.96, "spread": "0.93 eV (19%)"}, "vibrations": "calculated", "log10_prefactor_per_second_at_250_C": 13.2}, "other_reactions": [{"equation": "Hf(NMe₂)₄ → Hf(NMe₂)₃* + NMe₂*", "doubts": ["Some of these results are doubtful; see the notes after them."], "r²SCAN+rVV10": {"reaction_energy_eV": -4.24}, "notes_on_the_results": {"doubts": ["At 250 °C its product mostly falls back.", "One of its bonds parts where no saddle was located, so its saddle is that of another stage."]}}]}, "bare Al₂O₃": "It isn't given here."}, "inhibitor_on_the_clean_surfaces": {"W(110)": {"cell": "1.13 nm², 64 atoms before the gas, 3×3 k-points and 510 eV", "whole_molecule": {"held_by": "10 bonds between its C and the face's W and 1 bond between its N and the face's W", "shortest_distances_Å": {"its C to the face's W": 2.19, "its N to the face's W": 2.28}, "its_most_stretched_bond": "C–C, by 6%", "bader_charge_of_the_bound_molecule_e": -1.12, "binding_energy_eV": {"r²SCAN+rVV10": -3.68, "rev-vdW-DF2": -3.2, "optB88-vdW": -2.91, "spread": "0.77 eV (21%)"}, "vibrations": "calculated", "desorption": {"log10_prefactor_per_second_at_250_C": 19.5, "log10_rate_constant_per_second": {"r²SCAN+rVV10": [-24.6, -16.1, -10.4], "rev-vdW-DF2": [-18.8, -11.5, -6.5], "optB88-vdW": [-15.3, -8.7, -4.2], "spread": [9.3, 7.4, 6.2]}}}, "fastest_reaction_by_r²SCAN+rVV10_at_250_C": {"equation": "aniline → NHPh* + H*, by N–H scission", "doubts": ["Some of these results are doubtful; see the notes after them."], "sort": "scission of its N–H bond", "lengths_at_its_top_Å": {"N–H, parting": 1.38}, "bader_charge_of_the_gas's_atoms_at_its_end_e": -1.82, "reaction_energy_eV": {"r²SCAN+rVV10": -3.94, "rev-vdW-DF2": -3.4, "optB88-vdW": -3.14, "spread": "0.80 eV (20%)"}, "vibrations": "calculated", "log10_prefactor_per_second_at_250_C": 13.5, "notes_on_the_results": {"doubts": ["By r²SCAN+rVV10 at 250 °C its H could return within a second, so its rate holds only if that H is carried off.", "Its reaction energy is that of a lower form of the product, to which no way was calculated."]}}, "other_reactions": [{"equation": "aniline → C₆H₆N* + H*, by C–H scission", "r²SCAN+rVV10": {"reaction_energy_eV": -3.82}}]}, "bare Al₂O₃": {"cell": "1.11 nm², 99 atoms before the gas, 1×1 k-points and 540 eV", "whole_molecule": {"held_by": "1 bond between its N and the face's Al", "shortest_distances_Å": {"its N to the face's Al": 2.03}, "its_most_stretched_bond": "N–C, by 4%", "bader_charge_of_the_bound_molecule_e": 0.03, "binding_energy_eV": {"r²SCAN+rVV10": -1.79, "rev-vdW-DF2": -1.62, "optB88-vdW": -1.82, "HSE06-D3(BJ)": -1.87, "ωB97M-V": -1.88, "spread": "0.26 eV (15%)"}, "vibrations": "calculated", "desorption": {"log10_prefactor_per_second_at_250_C": 18.0, "log10_rate_constant_per_second": {"r²SCAN+rVV10": [-1.8, 2.0, 4.6], "rev-vdW-DF2": [0.3, 3.7, 6.0], "optB88-vdW": [-2.1, 1.8, 4.4], "HSE06-D3(BJ)": [-2.7, 1.3, 3.9], "ωB97M-V": [-2.8, 1.2, 3.9], "spread": [3.1, 2.5, 2.1]}}}, "fastest_reaction_by_r²SCAN+rVV10_at_250_C": {"equation": "aniline → NHPh* + H*, by N–H scission", "doubts": ["Some of these results are doubtful; see the notes after them."], "sort": "scission of its N–H bond", "lengths_at_its_top_Å": {"N–H, parting": 1.31, "H–O, forming": 1.25, "N–Al, forming": 1.93}, "bader_charge_of_the_gas's_atoms_at_its_end_e": -0.22, "reaction_energy_eV": {"r²SCAN+rVV10": -1.78, "rev-vdW-DF2": -1.56, "optB88-vdW": -1.73, "HSE06-D3(BJ)": -1.88, "ωB97M-V": -1.82, "spread": "0.32 eV (18%)"}, "vibrations": "calculated", "log10_prefactor_per_second_at_250_C": 13.2, "notes_on_the_results": {"doubts": ["By r²SCAN+rVV10 at 250 °C its product mostly falls back, so its rate rests on the assumed further step, and would be higher if that is quicker."]}}}}, "inhibitor_layers": {"W(110)": {"form": "a layer of C₆H₆N from aniline, held by N–W and C–W bonds (aniline → C₆H₆N* + ½ H₂)", "molecules_in_the_cell": 4, "molecules_per_nm2": 2.7, "height_Å": 3.5, "bonds_to_the_face": {"N–W": {"for_each_molecule": 2.0, "mean_Å": 2.21}, "C–W": {"for_each_molecule": 6.0, "mean_Å": 2.4}}, "share_of_the_face_hidden_from_above": 0.9, "widest_opening_from_above_Å": 1.9, "widest_opening_with_one_missing_Å": 4.2, "energy_of_adding_the_first_eV": {"r²SCAN+rVV10": -3.16, "rev-vdW-DF2": -2.84, "optB88-vdW": -2.62, "spread": "0.54 eV (17%)"}, "loss_by_H₂O": {"equation": "C₆H₆N* + H₂O → aniline + OH*", "doubts": ["Some of these results are doubtful; see the notes after them."], "note": "In r²SCAN+rVV10 its top is crossed far faster than this, and the rate is set by the escape of what leaves.", "vibrations": "calculated", "notes_on_the_results": {"doubts": ["The layer is crowded, in that its weakest molecule gains 1.6 eV less than a lone one in r²SCAN+rVV10. Any one molecule's loss can relieve that, so a fast loss may only thin the layer."]}}}, "bare Al₂O₃": {"form": "a layer of C₆H₆N and H from aniline, held by N–Al bonds (aniline → C₆H₆N* + H*)", "molecules_in_the_cell": 3, "molecules_per_nm2": 2.7, "height_Å": 5.5, "bonds_to_the_face": {"N–Al": {"for_each_molecule": 1.3, "mean_Å": 1.94}}, "hydrogen_bonds": {"the face's O–H to its N": {"for_each_molecule": 0.3, "mean_Å": 1.8}, "its N–H to the face's O": {"for_each_molecule": 0.3, "mean_Å": 2.03}}, "share_of_the_face_hidden_from_above": 0.68, "widest_opening_from_above_Å": 4.4, "widest_opening_with_one_missing_Å": 6.0, "face's_protons_left_in_the_cell": {"O–H": 3}, "energy_of_adding_the_first_eV": {"r²SCAN+rVV10": -1.95, "rev-vdW-DF2": -1.81, "optB88-vdW": -1.91, "HSE06-D3(BJ)": -1.99, "ωB97M-V": -2.02, "spread": "0.21 eV (11%)"}}}, "precursor_on_a_full_layer": {"W(110)": {"cell": "1.48 nm², with 136 atoms in the slab and its layer, 2×2 k-points and a cutoff of 510 eV", "whole_molecule": {"held_by": "no bond or hydrogen bond, going by distances", "shortest_distances_Å": {"its H to an inhibitor's H": 2.1}, "height_of_its_Hf_above_the_undisturbed_layer's_highest_heavy_atom_Å": 1.7, "bader_charge_of_the_bound_molecule_e": -0.01, "binding_energy_eV": {"r²SCAN+rVV10": -0.97, "rev-vdW-DF2": -0.82, "optB88-vdW": -1.12, "spread": "0.30 eV (31%)"}, "vibrations": "estimated", "desorption": {"log10_prefactor_per_second_at_250_C": 19.1, "log10_rate_constant_per_second": {"r²SCAN+rVV10": [8.8, 10.8, 12.1], "rev-vdW-DF2": [10.6, 12.3, "at once"], "optB88-vdW": [7.1, 9.4, 11.0], "spread": [3.5, 2.9, null]}}}, "fastest_reaction_by_r²SCAN+rVV10_at_250_C": {"equation": "Hf(NMe₂)₄ → C₈H₂₃HfN₄* + H*, by C–H scission", "doubts": ["Some of these results are doubtful; see the notes after them."], "sort": "scission of one of its C–H bonds", "lengths_at_its_top_Å": {"C–H, parting": 1.63}, "vibrations": "estimated", "log10_prefactor_per_second_at_250_C": 11.6, "notes_on_the_results": {"doubts": ["By r²SCAN+rVV10 at 250 °C its H could return within a second, so its rate holds only if that H is carried off.", "Its saddle wasn't followed down to the reactants and the products.", "The search moved inhibitors by up to 1.9 Å across the face, and the energies include that. No barrier to those moves was calculated, so the layer may block more than this shows."]}}, "other_reactions": [{"equation": "Hf(NMe₂)₄ → Hf(NMe₂)₃* + NMe₂*", "doubts": ["Some of these results are doubtful; see the notes after them."], "notes_on_the_results": {"doubts": ["At 250 °C its product mostly falls back.", "The search moved inhibitors by up to 2.3 Å across the face, and the energies include that. No barrier to those moves was calculated, so the layer may block more than this shows."]}}, {"equation": "[C₆H₅N]H* + Hf(NMe₂)₄ → [C₆H₅N]Hf(NMe₂)₃* + HNMe₂, where the inhibitor's group is in square brackets", "r²SCAN+rVV10": {"reaction_energy_with_the_by_product_in_the_gas_eV": -0.62}}]}}, "precursor_on_a_layer_with_one_molecule_missing": {"W(110)": {"cell": "1.48 nm², with 123 atoms in the slab and its layer, 2×2 k-points and a cutoff of 510 eV", "whole_molecule": {"held_by": "hydrogen bonding of its N to an inhibitor's H", "shortest_distances_Å": {"its N to an inhibitor's H": 2.35}, "height_of_its_Hf_above_the_undisturbed_layer's_highest_heavy_atom_Å": 2.6, "bader_charge_of_the_bound_molecule_e": -0.05, "binding_energy_eV": {"r²SCAN+rVV10": -1.08, "rev-vdW-DF2": -0.88, "optB88-vdW": -1.17, "spread": "0.29 eV (27%)"}, "vibrations": "estimated", "desorption": {"log10_prefactor_per_second_at_250_C": 19.1, "log10_rate_constant_per_second": {"r²SCAN+rVV10": [7.6, 9.8, 11.3], "rev-vdW-DF2": [10.0, 11.7, 12.9], "optB88-vdW": [6.4, 8.9, 10.5], "spread": [3.6, 2.8, 2.4]}}}, "fastest_reaction_by_r²SCAN+rVV10_at_250_C": {"equation": "[C₆H₅N]H* + Hf(NMe₂)₄ → [C₆H₅N]Hf(NMe₂)₃* + HNMe₂, where the inhibitor's group is in square brackets", "sort": "an attack at the inhibitor's own N–H", "lengths_at_its_top_Å": {"N–H, parting": 1.43, "H–N, forming": 1.23, "Hf–N, forming": 3.92}, "reaction_energy_with_the_by_product_in_the_gas_eV": {"r²SCAN+rVV10": -1.25, "rev-vdW-DF2": -0.98, "optB88-vdW": -1.15, "spread": "0.27 eV (22%)"}, "desorption_barrier_of_the_by_product_eV": "The products lie under 0.1 eV higher apart than where the path ended, which may be a strained state.", "vibrations": "estimated", "log10_prefactor_per_second_at_250_C": 11.6}, "other_reactions": [{"equation": "Hf(NMe₂)₄ → C₈H₂₃HfN₄* + H*, by C–H scission"}]}}, "run_times": {"about": "Measured hours of all the calculations that this pair draws on, most of which other records share. A card is a GPU.", "programs": ["dft", "dft", "PET-MAD-S 1.6.0", "simple-dftd3 1.7"], "r²SCAN+rVV10": {"core_hours": 1057.65}, "rev-vdW-DF2": {"core_hours": 141.07}, "optB88-vdW": {"core_hours": 151.13}, "HSE06-D3(BJ)": {"core_hours": 25.99, "card_hours": 0.01}, "ωB97M-V": {"core_hours": 98.02, "card_hours": 0.01}, "searches, and other runs": {"core_hours": 504.24, "card_hours": 0.28}}}